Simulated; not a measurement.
{"formula": "YNiGe", "space_group": "Imm2", "property": "electric field gradients and quadrupole couplings", "method": {"name": "r²SCAN", "program": "our DFT code", "known_error": "In our tests on 74 crystals, 83 quadrupole couplings of various elements lay typically 10% from the measured ones, and within 25% four times in five, though small ones can be far off."}, "notes": ["The gradients are for atoms at rest. Vzz is the tensor's principal value of largest size. A coupling is the size of eQVzz/h, for the isotope's tabulated quadrupole moment Q (Stone, IAEA, INDC(NDS)-0833, 2021). A site's number counts its element's sites in the structure's order."], "caution": "Some of these results are doubtful; see the notes after them.", "structure": {"cell": {"a": 4.209, "b": 20.89, "c": 7.238}, "sites": [["Y", "2a", 0, 0, 0], ["Y", "2b", 0, 0.5, 0.0758], ["Y", "4d", 0, 0.1652, 0.0817], ["Y", "4d", 0, 0.3304, 0.0045], ["Ni", "4d", 0, 0.0716, 0.3712], ["Ni", "4d", 0, 0.2321, 0.7123], ["Ni", "4d", 0, 0.3952, 0.3729], ["Ge", "4d", 0, 0.0977, 0.7022], ["Ge", "4d", 0, 0.267, 0.3811], ["Ge", "4d", 0, 0.432, 0.7037]], "relaxed_in": "r²SCAN", "starting_structure": "a guess, made by putting other elements into another crystal's structure, and relaxing or resizing it with learned potentials"}, "values": {"sites": {"Y1": {"Vzz_1e21_V_per_m2": -1.42, "asymmetry": 0.92}, "Y2": {"Vzz_1e21_V_per_m2": 2.39, "asymmetry": 0.62}, "Y3": {"Vzz_1e21_V_per_m2": 1.23, "asymmetry": 0.22}, "Y4": {"Vzz_1e21_V_per_m2": 2.5, "asymmetry": 0.43}, "Ni1": {"Vzz_1e21_V_per_m2": 6.65, "asymmetry": 0.27, "isotope": "61Ni", "quadrupole_coupling_size_MHz": 26.1, "highest_NQR_line_MHz": 13.2}, "Ni2": {"Vzz_1e21_V_per_m2": 4.19, "asymmetry": 0.6, "isotope": "61Ni", "quadrupole_coupling_size_MHz": 16.4, "highest_NQR_line_MHz": 8.68}, "Ni3": {"Vzz_1e21_V_per_m2": 3.02, "asymmetry": 0.86, "isotope": "61Ni", "quadrupole_coupling_size_MHz": 11.8, "highest_NQR_line_MHz": 6.61}, "Ge1": {"Vzz_1e21_V_per_m2": 8.32, "asymmetry": 0.05, "Vzz_axis": "at 83° to its shortest bond (to Ni)", "isotope": "73Ge", "quadrupole_coupling_size_MHz": 39.4, "highest_NQR_line_MHz": 6.57}, "Ge2": {"Vzz_1e21_V_per_m2": 5.87, "asymmetry": 0.28, "Vzz_axis": "at 83° to its shortest bond (to Ni)", "isotope": "73Ge", "quadrupole_coupling_size_MHz": 27.8, "highest_NQR_line_MHz": 4.61}, "Ge3": {"Vzz_1e21_V_per_m2": 12.6, "asymmetry": 0.19, "Vzz_axis": "along b", "isotope": "73Ge", "quadrupole_coupling_size_MHz": 59.5, "highest_NQR_line_MHz": 9.89}}}, "ground_state": {"method": "r²SCAN", "program": "our DFT code", "energy_above_hull_meV_per_atom": 8, "magnetic_order": "none"}, "notes_on_the_results": {"notes": ["By Löwdin's projections, Ge1's p orbital along the axis of Vzz holds 1.06 electrons, and the two across it 1.15 each on average; Ge2's p orbital along the axis of Vzz holds 1.09 electrons, and the two across it 1.14 each on average; Ge3's p orbital along the axis of Vzz holds 0.93 electrons, and the two across it 1.16 each on average. These counts move charge from anions to cations, so they compare only between sites with like neighbours, and to about 0.03 electron. In our tests such counts followed large changes of a gradient, but not always those of about 10%.", "The gradient at Ni1, Ni2 and Ni3 is less sure than the known error says. In our repeats of gradients over 0.3 × 10²¹ V/m² that passed our other checks, our DFT code's and VASP's sizes differed by over a quarter at 17 of 48 sites of Ni and 12 of 44 of Ir, against 4% of all others.", "At Y1, Y2, Y3, Y4, Ni1, Ni2 and Ni3, a coarser mesh of k-points may change the gradient by up to a quarter, or by 0.04 × 10²¹ V/m² where it is small.", "Where the asymmetry is near 1, Vzz's sign and axis say little.", "The remaining notes are on the crystal's structure and ground state.", "The crystal lies 8 meV per atom above another structure of this formula, one from the Materials Project in space group Pnma."]}, "run_times": {"this_property": ["Our DFT code, r²SCAN single point with electric field gradients, 2 runs (18 atoms): 47 s (288 k-points) and 2.0 min (675 k-points) on 16 vCPUs (Intel Xeon).", "Our DFT code, r²SCAN single point (18 atoms, 288 k-points): 87 s on 16 vCPUs (Intel Xeon).", "Together these used 68 vCPU-minutes."]}}